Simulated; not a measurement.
{"kind": "the pinning of a ferroelectric domain wall by a point defect", "material": "HfO₂", "phase": "the polar orthorhombic phase (Pca2₁), with its long axis a, its polar and spacer layers of oxygen stacked along b, and its polar axis c. Its non-polar parent is taken as the cubic fluorite", "condition": "on its own relaxed lattice", "wall": "180° wall on (100), with the tetragonal pattern kept and the polar layers in register", "domains": "B is A under the operation (−a,b,−c) about a cation's site of the cubic fluorite. The tetragonal pattern is the oxygen columns' alternating shift along a.", "route": "As the wall moves, each oxygen stays within its own tetrahedron of cations.", "defect": "Y in place of Hf, with a charge of −1", "site": "at (0.5, 0, 0.5) of the non-polar parent's cell", "method": "Plane-wave PAW DFT at 0 K, with no applied field and no zero-point energy, in our DFT code, whose builds are named with the runs below. The main method is r²SCAN+rVV10, on whose forces the structures were relaxed. The periodic cell has 192 sites and two walls, and is 42 Å long. Its vectors are held at the clean cell's, midway through a step. The defect repeats every 7.1 Å along the wall, one to 51 Å², and every energy is for that area. A uniform background balances its charge, with no correction. Its images make a charged sheet, whose field can attract a wall that is more polarisable than a domain. One wall was put at 6 places, 2.6 Å apart. At each, the defect began on its own site, wherever the switching had carried that, and its diffusion wasn't searched. Deep in a domain the defect lies 11.8 Å or more from either wall. Each time DFT relaxed it, the learned potential PET-MAD then relaxed 11 shaken copies, and DFT tried the lowest other forms that it found, and those from the wall's other places, if any. PET-MAD also relaxed up to 10 starts each time with one nearby oxygen moved by about 1 Å. DFT tried up to three low forms from those, and any like forms from the other places, short of a hop, which lowered none of the structures. A wall's stated distance leaves out any slide or lean of under a fifth of a step. At its lowest place, the host's moves and any empty site count from a clean cell whose wall lies only about there, which can shift them by 0.1 Å or more. A climbing elastic band joins each place to the next. It began on the clean wall's path, and on another too where PET-MAD found a lower one from other orders of the moving rows. The values in r²SCAN, PBEsol, LDA and HSE06 are single points on the main method's structures, stretched to each one's own lattice, which tend to agree better than separate relaxations would. Our DFT code's energies are on a shifted 2×2×1 k-mesh, at a cutoff of 540 eV (510 in HSE06). Its search for lower electronic states was on for each of those points, which were closed shells, without spin.", "numerical_checks": "For 55 cases in AlN, GaN and ZnO, a cell of 1.5 or 2 times the area, with longer columns, changed 54 bindings by 0.012 eV on average (7% of their mean size, and 0.15 eV at most, though some under 0.04 eV rose by half or more), and one by 0.22 eV, or 46% (GaN's N vacancy with a charge of +3, which took another form in the wider cell). But the barrier through the defect, less the clean wall's, fell in 46 of the 47 that have one, on average by about 100% of its mean size, and in nine enough to change its sign. For three defects in PbTiO₃, at 2.25 times the area, those two changes were 27% and 87%. For six at HfO₂'s Pbca wall, at twice the area, they were 7% and 104%, and for a charged vacancy the second changed sign. At another of HfO₂'s (010) walls three bindings fell by 8 to 38%, most for a charged vacancy that had held the wall partway through a step. So barriers, and such bindings, hold only for the cell that is named. Other walls of fluorites, and the niobates, hadn't been compared so. In 16 cases VASP's bindings on the same structures differed by 4% on average. Three times as many shaken copies changed none of 15 defects in AlN, HfO₂ and PbTiO₃ by over 1 meV, but shakes can miss a lower form altogether. Only fluorites can have had such starts, and the method says if they did. ", "series": ["The 180° wall on (100), with the tetragonal pattern kept and the polar layers in register, moving so that each oxygen stays within its own tetrahedron of cations, in HfO₂, on its own relaxed lattice, with a defect at (0.5, 0, 0.5) of the non-polar parent's cell, in a supercell of 192 sites, changing the defect", "The 180° wall on (100), with the tetragonal pattern kept and the polar layers in register, moving so that each oxygen stays within its own tetrahedron of cations, with Y in place of a cation, with a charge of −1, at (0.5, 0, 0.5) of the non-polar parent's cell, in a supercell of 192 sites, changing the crystal"], "lab_check": "No measured wall energy, barrier or binding energy was found for HfO₂ or ZrO₂, so these values are unchecked. Of the first twelve 180° walls calculated in Hf₀.₅Zr₀.₅O₂, the main method's lowest is the one that is locally Pbca, which is the one that has been imaged (PMC8814215). That is a weak test, since earlier calculations agree. A preprint's line scans find more La at two of HfO₂'s walls than in the domains (arXiv:2603.15041), and our mark, set beforehand, was that La paired with a vacancy binds by over 0.05 eV at more than half of the walls. It does so at four of the six that were calculated, one of them by only 0.07 eV, and the other two give no binding, since the vacancy hops. That too is weak, as it tests only a sign, and our rule for telling a hop was settled after those runs.", "doubts": ["A free wall's step shifts one domain by 0.7 Å against the other. The fixed cell hinders that, which favours places midway through a step.", "Some of these results are doubtful; see the notes after them."], "frame": "The wall lies in the xy plane, with the domain A above it and B below, and a step moves it upwards, so that B grows. From the non-polar parent, A's cations are shifted against its anions towards +x, and B's towards −x, and at a 90° wall both towards +z as well. A row is a line of atoms along x.", "meanings": "The binding energy is how far the lowest of the wall's places lies below the defect deep in the domain that it prefers. It's about zero or negative for a defect that repels the wall. The highest climb is the largest rise from any place to a later one as the wall passes, where steps beyond those calculated are taken to have the clean barrier.", "binding_energy_eV": {"r²SCAN+rVV10": 0.035, "r²SCAN": 0.039, "PBEsol": 0.036, "LDA": 0.032, "HSE06": 0.039}, "energy_deep_in_B_less_that_deep_in_A_eV": {"r²SCAN+rVV10": 0.0, "r²SCAN": -0.002, "PBEsol": 0.0, "LDA": 0.002, "HSE06": -0.004}, "clean_wall's_barrier_eV": {"r²SCAN+rVV10": 0.308, "r²SCAN": 0.321, "PBEsol": 0.321, "LDA": 0.316, "HSE06": 0.337}, "barrier_of_the_step_through_the_defect_upwards_and_downwards_eV": {"r²SCAN+rVV10": [0.242, 0.239], "r²SCAN": [0.23, 0.227], "PBEsol": [0.251, 0.249], "LDA": [0.265, 0.262], "HSE06": [0.225, 0.222]}, "highest_climb_to_pass_the_defect_upwards_and_downwards_eV": {"r²SCAN+rVV10": [0.351, 0.354], "r²SCAN": [0.361, 0.364], "PBEsol": [0.357, 0.359], "LDA": [0.354, 0.356], "HSE06": [0.376, 0.38]}, "agreement": "The methods agree on the sign of the defect's binding energy to the wall, and span 18% of the largest value. The methods agree on the sign of the barrier of the step through the defect, as the mean of its two directions, less the clean wall's, and span 54% of the largest value. The methods agree on the sign of the highest climb to pass the defect, in the harder direction, less the clean wall's barrier, and span 15% of the largest value.", "as_the_wall_passes": {"states": ["defect deep in A", "wall 6.6 Å below the defect", "top of band 1", "wall 3.9 Å below the defect", "top of band 2", "wall 1.3 Å below the defect", "top of band 3", "wall 1.3 Å above the defect", "top of band 4", "wall 3.9 Å above the defect", "top of band 5", "wall 6.5 Å above the defect", "defect deep in B"], "energies_eV": {"r²SCAN+rVV10": [0.0, 0.016, 0.31, -0.032, 0.319, 0.048, 0.29, 0.051, 0.319, -0.035, 0.31, 0.019, 0.0], "r²SCAN": [0.0, 0.015, 0.321, -0.038, 0.323, 0.046, 0.275, 0.048, 0.323, -0.041, 0.32, 0.019, -0.002], "PBEsol": [0.0, 0.014, 0.321, -0.033, 0.323, 0.036, 0.287, 0.038, 0.323, -0.036, 0.321, 0.017, 0.0], "LDA": [0.0, 0.015, 0.319, -0.03, 0.323, 0.034, 0.298, 0.036, 0.323, -0.032, 0.319, 0.017, 0.002], "HSE06": [0.0, 0.013, 0.334, -0.039, 0.334, 0.036, 0.261, 0.039, 0.333, -0.042, 0.333, 0.016, -0.004]}}, "in_r²SCAN+rVV10": {"clean_wall_energy_mJ_per_m2": 276, "single_domain": {"lattice_Å": {"a": 5.231, "b": 5.018, "c": 5.043}, "change_of_polarisation_as_the_wall_passes_by_Berry_phases_µC_per_cm2": 108.0}, "deep_in_A": {"Y in place of Hf": {"distances_to_the_nearest_counter_ions_Å": [2.14, 2.22, 2.26, 2.28, 2.29, 2.32, 2.34, 3.16], "Bader_charge": 2.24}, "furthest_move_of_a_host_atom": "O, by 0.18 Å"}, "deep_in_B": {"Y in place of Hf": {"distances_to_the_nearest_counter_ions_Å": [2.14, 2.22, 2.26, 2.28, 2.29, 2.32, 2.35, 3.16], "Bader_charge": 2.25}, "furthest_move_of_a_host_atom": "O, by 0.18 Å"}, "at_the_lowest_of_the_wall's_places": {"Y in place of Hf": {"distances_to_the_nearest_counter_ions_Å": [2.15, 2.22, 2.25, 2.27, 2.28, 2.34, 2.36, 3.15], "Bader_charge": 2.25}, "furthest_move_of_a_host_atom": "O, by 0.17 Å"}}, "from_the_last_filled_level_to_the_first_empty_one_on_the_k-mesh_deep_in_A_deep_in_B_and_at_the_lowest_place_eV": {"about": "The charged sheet bends the bands across this cell, which can narrow these by 1 eV or more, and in a squat cell its images can widen them. So they're neither the crystal's gap nor a lone defect's level.", "r²SCAN+rVV10": [4.32, 4.31, 4.13], "HSE06": [5.41, 5.4, 5.23], "with_the_walls_and_no_defect": {"r²SCAN+rVV10": 4.85, "HSE06": 6.02}}, "structure_in_r²SCAN+rVV10": {"about": "The atoms within 3.9 Å of the defect at the lowest of the wall's places, in Å from it.", "atoms": ["Y 0.000 0.000 0.000", "O -0.796 1.768 -0.930", "O 1.296 -1.066 -1.446", "O 1.906 1.008 0.635", "O -0.929 1.096 1.760", "O -1.312 -1.473 1.152", "O -1.314 -1.048 -1.631", "O 1.306 -1.453 1.332", "O 1.751 1.634 -2.051", "Hf -2.511 -0.073 2.297", "O -3.263 0.946 0.555", "Hf 2.573 -0.055 2.298", "Hf -2.519 -2.361 -0.313", "Hf 2.505 -2.383 -0.323", "O -0.700 -3.324 -0.861", "Hf -0.010 -2.360 -2.612", "Hf -0.004 -2.372 2.643", "Hf -2.539 2.634 -0.323", "Hf 2.524 2.656 -0.313", "O -0.720 0.978 -3.497", "Hf -0.025 2.636 2.635", "Hf -0.036 2.690 -2.587", "O 1.372 1.256 3.298", "Hf 2.483 -0.025 -2.938", "Hf -2.538 -0.032 -2.945"]}, "notes_on_the_results": {"doubts": ["The clean barrier in this cell is 12% below that of the same wall in its narrowest cell, for equal areas."]}, "run_times": ["r²SCAN+rVV10 relaxation of the unit cell in our DFT code, with starts or steps proposed by the learned potential PET-MAD, and its Berry phases (12 atoms): 73 s on 8 vCPUs (AMD EPYC).", "r²SCAN+rVV10 relaxations and elastic bands of a clean wall in our DFT code, with starts or steps proposed by the learned potential PET-MAD (96 atoms): 3,454 s on 8 vCPUs (AMD EPYC).", "r²SCAN+rVV10 single points in our DFT code, with a search for lower electronic states (96 atoms): 697 s on 8 vCPUs (AMD EPYC).", "r²SCAN+rVV10 relaxations and elastic bands of the clean wall in the defect's cell, in our DFT code, with starts or steps proposed by the learned potential PET-MAD (192 atoms): 2,606 s on 32 vCPUs (AMD EPYC).", "r²SCAN+rVV10 relaxations of the defect with the wall at one place, in our DFT code, with starts or steps proposed by the learned potential PET-MAD, 8 runs (192 atoms): 211 to 636 s each on 16 vCPUs (AMD EPYC, Intel Xeon).", "r²SCAN+rVV10 relaxations in our DFT code, where the defect's forms at the wall's places differed, from each other's: 6 s on 16 vCPUs (AMD EPYC).", "a search by the learned potential PET-MAD for forms of the defect with one anion moved far, and r²SCAN+rVV10 relaxations in our DFT code of any low ones, 8 runs: 90 to 155 s each on 16 vCPUs (AMD EPYC, Intel Xeon).", "r²SCAN+rVV10 elastic bands of one step of the wall, in our DFT code, with starts or steps proposed by the learned potential PET-MAD, 5 runs (192 atoms): 1,611 to 4,511 s each on 16 vCPUs (AMD EPYC, Intel Xeon).", "r²SCAN+rVV10 single points in our DFT code, with a search for lower electronic states, 2 runs (192 atoms): 1,169 to 2,884 s each on 16 vCPUs (AMD EPYC).", "r²SCAN relaxation of the unit cell in our DFT code, with starts or steps proposed by the learned potential PET-MAD, and its Berry phases (12 atoms): 61 s on 8 vCPUs (AMD EPYC).", "r²SCAN single points in our DFT code, with a search for lower electronic states, 2 runs (192 atoms): 1,146 to 3,290 s each on 16 vCPUs (AMD EPYC, Intel Xeon).", "PBEsol relaxation of the unit cell in our DFT code, with starts or steps proposed by the learned potential PET-MAD, and its Berry phases (12 atoms): 63 s on 8 vCPUs (AMD EPYC).", "PBEsol single points in our DFT code, with a search for lower electronic states, 2 runs (192 atoms): 296 to 1,034 s each on 16 vCPUs (AMD EPYC, Intel Xeon).", "LDA relaxation of the unit cell in our DFT code, with starts or steps proposed by the learned potential PET-MAD, and its Berry phases (12 atoms): 55 s on 8 vCPUs (AMD EPYC).", "LDA single points in our DFT code, with a search for lower electronic states, 2 runs (192 atoms): 282 to 1,158 s each on 16 vCPUs (AMD EPYC, Intel Xeon).", "HSE06 relaxation of the unit cell in our DFT code, with starts or steps proposed by the learned potential PET-MAD (12 atoms): 63 s on 8 vCPUs (AMD EPYC).", "HSE06 single points in our DFT code, with a search for lower electronic states, 2 runs (192 atoms): 195 to 354 s each on one H100."]}